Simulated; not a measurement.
{"formula": "ZnSO4", "space_group": "Pnma", "property": "electronic permittivity and Born charges", "method": {"name": "HSE06 perturbation theory, with the ions held, on the structure from r²SCAN", "program": "dft", "known_error": "In our tests of HSE06 on 19 crystals without moments, the electronic permittivity was typically 2% from the measured one, and at worst 35% too low."}, "notes": ["The indices and the reflectance, at normal incidence, hold well below the gap and above the vibrations, and the polarisability is by Clausius and Mossotti's relation. A single permittivity is a mean over directions, and the single index and the reflectance follow from the mean electronic permittivity. The principal indices are listed lowest first, and the birefringence is their spread.", "Tensors have x along a and y in the plane of a and b, and a Born tensor is that of the atom at its site's listed position, with a row for each direction of the field. An element's sites are numbered in the structure's order.", "The remaining notes are on the crystal's structure and ground state.", "The gap in r²SCAN is typically 20 to 30% too narrow, by our tests."], "caution": "Some of these results are doubtful; see the notes after them.", "structure": {"cell": {"a": 8.615, "b": 6.678, "c": 4.763}, "sites": [["Zn", "4a", 0, 0, 0], ["S", "4c", 0.1785, 0.25, 0.4709], ["O", "4c", 0.1261, 0.25, 0.7676], ["O", "4c", 0.353, 0.25, 0.453], ["O", "8d", 0.125, 0.0663, 0.3331]], "relaxed_in": "r²SCAN", "starting_structure": "a measured one from the Crystallography Open Database"}, "values": {"electronic_permittivity": 2.75, "refractive_index": 1.66, "principal_refractive_indices": [1.652, 1.663, 1.663], "birefringence": 0.012, "reflectance_below_the_gap": 0.061, "electronic_polarisability_Å3_per_formula_unit": 6.03, "electronic_permittivity_tensor": [[2.77, 0, 0], [0, 2.73, 0], [0, 0, 2.77]], "born_charges_e": [{"site": "Zn", "mean": 2.54, "tensor": [[2.55, -0.26, 0.15], [0.15, 2.55, 0.26], [0.05, -0.24, 2.53]]}, {"site": "S", "mean": 3.88, "tensor": [[4.04, 0, -0.25], [0, 3.59, 0], [0.22, 0, 4.01]]}, {"site": "O1", "mean": -1.66, "tensor": [[-1.26, 0, 0.73], [0, -1.26, 0], [0.66, 0, -2.44]]}, {"site": "O2", "mean": -1.72, "tensor": [[-2.85, 0, 0.1], [0, -1.37, 0], [-0.13, 0, -0.94]]}, {"site": "O3", "mean": -1.52, "tensor": [[-1.24, -0.42, -0.38], [-0.42, -1.75, -0.62], [-0.44, -0.67, -1.58]]}]}, "measured": ["Measured: refractive index 1.658 (298 K).", "Measured: refractive index 1.669 (zinkosite, at 589 nm)."], "ground_state": {"method": "r²SCAN", "program": "dft", "energy_above_hull_meV_per_atom": 0, "magnetic_order": "none"}, "notes_on_the_results": {"notes": ["The structure's stability wasn't tested in HSE06. In r²SCAN a vibration at Γ is imaginary, at 43i cm⁻¹."]}, "run_times": {"this_property": ["HSE06 single point (24 atoms, 12 k-points): 14 s on 16 vCPUs (AMD EPYC).", "HSE06 DFPT permittivity and Born charges with their ground state (24 atoms, 12 k-points): 4.4 min on 16 vCPUs (AMD EPYC).", "Together these used 75 vCPU-minutes."]}}